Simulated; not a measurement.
{"formula": "Ba4RhPd", "space_group": "P2_1/c", "property": "Bader charges", "method": {"name": "r²SCAN, with Bader's analysis of the density", "program": "our DFT code", "known_error": "In our tests on over 100 crystals, our DFT code's and VASP's mean charges of an element differed by 0.01 e in the median, and by about 0.3 e at most, in perchlorates, where our DFT code's match a calculation with all the electrons."}, "notes": ["A Bader charge is not an oxidation state: in a salt it's usually smaller, and in an alloy it also counts how the atoms share the space.", "Our own script averages the atoms' charges, and gives any maximum of the density on a bond between two like atoms of a non-metal or metalloid to those atoms.", "Electrons between the atoms, as in an electride, count as an atom's unless the density has a maximum there."], "caution": "The crystal's structure or ground state is in some doubt; see the notes after the results.", "structure": {"cell": {"a": 8.762, "b": 7.459, "c": 8.785, "beta": 116.24}, "sites": [["Ba", "4e", 0.1446, 0.2117, 0.3395], ["Ba", "4e", 0.34, 0.6925, 0.6427], ["Rh", "2a", 0, 0, 0], ["Pd", "2d", 0.5, 0, 0.5]], "relaxed_in": "r²SCAN", "starting_structure": "a calculated one from the Alexandria database"}, "values": {"mean_charges_e": {"Ba": 0.9, "Rh": -1.94, "Pd": -1.68}, "mean_basin_volumes_Å3": {"Ba": 40.7, "Rh": 47.2, "Pd": 47.4}}, "ground_state": {"method": "r²SCAN", "program": "our DFT code", "energy_above_hull_meV_per_atom": 22, "magnetic_order": "ferromagnetic", "kind_of_order_is_decided_in_this_method": false}, "notes_on_the_results": {"notes": ["The remaining notes are on the crystal's structure and ground state.", "The magnetic order is undecided, since a rougher run with opposed spins, which are slight within the atomic spheres, ended near or below parallel spins and wasn't followed up. DFT often gives a metal weak moments that the real one lacks, so this one's may not be real."]}, "run_times": {"this_property": ["Our DFT code, r²SCAN single point with Bader charges (12 atoms, 192 k-points, spin-polarised): 1.8 min on 16 vCPUs (AMD EPYC)."]}}